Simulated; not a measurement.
{"material": "A free film of anatase (I4₁/amd) TiO2 with (001) faces, 6 layers of cations thick, in a 2×2 cell, at its crystal's own lattice, with 6 × (HF taken up) on each face of the cell", "series": ["A free film of anatase (I4₁/amd) TiO2 with (001) faces, 6 layers of cations thick, in a 2×2 cell, at its crystal's own lattice, with both faces ended alike. What changes is the ending.", "A free film of anatase (I4₁/amd) TiO2 with (001) faces, 6 layers of cations thick, in a 2×2 cell, at its crystal's own lattice, with n × (HF taken up) on each face of the cell. What changes is the number n."], "method": "Plane-wave PAW DFT in VASP 6.6.1, with static nuclei and a 600 eV cutoff, on a neutral periodic film of Ti24O48F12H12 with 14 Å of vacuum and a dipole correction. It was cut from the crystal's r²SCAN+rVV10 structure (indexed on a cell of 3.775, 3.775 and 9.530 Å at 90.0°, 90.0° and 90.0°), with a face of 7.549 × 7.549 Å at 90.0°. Energies are on a 1×2 k-mesh that is shifted off Γ. Levels are on a 2×2 one with Γ, which can miss a band's edge, and so are HSE06's energies, as differences from r²SCAN+rVV10's. One-shot HSE06 is HSE06's energy and levels on r²SCAN+rVV10's orbitals, without self-consistency. There is no vibrational energy, substrate or electrode. The learned potential PET-MAD, with an electrostatic term of ours, relaxed 1173 arrangements of a face on 1 cut of the crystal, with the inside held, and then 48 whole films. It also relaxed 2 starts made from the forms that like films take at another thickness or strain, in a smaller cell or in a like compound. With steps from PET-MAD, r²SCAN+rVV10 relaxed 8 structures, and this is the lowest that keeps the phase. The others ended +0.16, +0.19, +0.22, +0.23, +0.23, +0.23 and +0.24 eV from it. No larger cell was searched, and no other phase unless this film or a like one fell into it. Its cations were cut only as they can be in the face's smallest cell. Every atom was free, with no symmetry. The other functionals' values are single points on that structure and on its crystal's. By our own marks, a film keeps its phase if at most a twentieth of its middle layers' bonds break, as few are new, and as vectors they lie within 0.35 Å of the crystal's on average. A bond that moves by over 1.2 Å counts as broken.", "known_errors": ["We have no measured energy for this sort of ending.", "The crystals' ionisation energies in HSE06, one-shot or self-consistent, against 9 from photoemission on oxides and GaN: 7% off on average (our mark is 10%), and 3 are too large in size; the changes between them are 71% off (mark 50%), and 24 of 27 go the right way. This missed our marks.", "A search with twice the effort, from another seed, found a lower form, by over 0.02 J/m², in 3 of 34 films with an ending or moved ions that keep their phase. The largest gain was 0.09 J/m², or 8% of their mean surface energy.", "The records give the forms so found, but a film with no such start may have missed as much.", "With hydrogen on the faces, the levels depend on which of several nearly tied arrangements is lowest. In 33 of our first 94 watered films with several forms, those within 0.1 eV of each other differed by over 0.5 eV in the vacuum's step, and by up to 1.9 eV, or 30% of an ionisation energy.", "In PBEsol, Quantum ESPRESSO's energies for each area differ from VASP's by 1.1% on average, in 82 of our bare films.", "On average over the 83 of our bare TiO2 films that had both, one-shot HSE06 differs from self-consistent HSE06 by 1.2% in the energy for each area, -0.04 eV (-0.4%) in the ionisation energy and +0.40 eV (+10.1%) in the gap.", "All these functionals put the anatase, brookite and α-PbO₂-type crystals under rutile, but calorimetry has the first two 27 and 7 meV per cation over it (Ranade et al., 2002), so comparisons of TiO2's phases are biased against rutile."], "doubts": ["Some of these results are doubtful; see the notes after them."], "thickness_at_the_crystal's_density_nm": 1.43, "r²SCAN+rVV10_phase": "Of the 72 bonds that its middle has as cut, it has broken 0, and it has made 0 new. As vectors they lie 0.01 Å from the crystal's. The coordination there is 6.0. So it keeps its phase.", "energies": {"about": "The film's energy over that of its crystal and the gases, for the area of its two faces, so it's their mean. The cell takes up 12 HF, as free molecules at 0 K.", "surface_energy_J_per_m2": {"r²SCAN+rVV10": -1.228, "r²SCAN": -1.246, "PBEsol": -1.228, "LDA": -1.604, "one-shot HSE06": -1.07}, "the_compound's_usual_phase": "rutile (P4₂/mnm)", "the_film's_energy_over_that_phase's_crystal_and_the_gases_meV_per_cation": {"r²SCAN+rVV10": -368.3, "r²SCAN": -411.8, "PBEsol": -427.4, "LDA": -511.4, "one-shot HSE06": -407.7}, "its_own_crystal's_part_of_that_meV_per_cation": {"r²SCAN+rVV10": -4.3, "r²SCAN": -42.5, "PBEsol": -63.4, "LDA": -35.8, "one-shot HSE06": -90.5}, "coverage": "10.53 × (HF taken up) per nm²", "energy_of_the_change_from_the_bare_film_eV": {"for": "each (HF taken up)", "r²SCAN+rVV10": -1.534, "r²SCAN": -1.437, "PBEsol": -1.38, "LDA": -1.738, "one-shot HSE06": -1.277, "methods_agree_on_the_sign": "yes"}}, "r²SCAN+rVV10_stress": {"about": "The film's stress beyond its crystal's, as the mean of its two faces. It's positive where a face would shrink, and x is along the cell's first axis.", "surface_stress_N_per_m": {"xx": -0.04, "yy": -0.86, "xy": 0.0}}, "levels_eV": {"the_top's_vacuum_over_the_bottom's": {"r²SCAN+rVV10": 0.16, "r²SCAN": 0.16, "PBEsol": 0.16, "LDA": 0.16}, "about_the_edges": "Against the vacuum beside each face. The film's own edges are its last filled and first empty levels, wherever in the film they lie. The crystal's edges are those of the bulk, placed by the mean potential at the middle layers' cations, so they leave out surface states and confinement.", "the_film's_own_edges": {"r²SCAN+rVV10": {"top": {"ionisation_energy": 7.44, "electron_affinity": 4.91}, "bottom": {"ionisation_energy": 7.28, "electron_affinity": 4.75}, "gap": 2.52}, "one-shot HSE06": {"top": {"ionisation_energy": 8.14, "electron_affinity": 4.09}, "bottom": {"ionisation_energy": 7.98, "electron_affinity": 3.93}, "gap": 4.05}}, "the_crystal's_edges": {"r²SCAN+rVV10": {"top": {"ionisation_energy": 7.49, "electron_affinity": 4.94}, "bottom": {"ionisation_energy": 7.33, "electron_affinity": 4.78}, "gap": 2.55}, "one-shot HSE06": {"top": {"ionisation_energy": 8.18, "electron_affinity": 4.12}, "bottom": {"ionisation_energy": 8.02, "electron_affinity": 3.96}, "gap": 4.06}}, "change_in_the_crystal's_ionisation_energy_from_the_bare_film_as_the_faces'_mean": {"r²SCAN+rVV10": 0.19, "one-shot HSE06": 0.19, "methods_agree_on_the_sign": "yes"}}, "r²SCAN+rVV10_structure": {"about": "Coordinations are Hoppe's effective ones, with their weighted bond lengths. An anion's charge is Bader's, with its hydrogens'. A face's anions are those down to 1.2 Å under its outer layer of cations.", "space_group_within_0.05_A": "Pm", "its_cut_leaves_two_like_faces": true, "the_crystal": {"coordination": 6.0, "bond_A": 1.945, "bader_charge_e": 2.36, "anions": ["16 O on 3 cations at 1.95 Å, -1.18 e"]}, "layers_of_cations_from_the_top": {"coordination": [5.8, 6.0, 6.0, 6.0, 6.0, 5.8], "bond_A": [1.913, 1.945, 1.945, 1.945, 1.945, 1.915], "bader_charge_e": [2.4, 2.36, 2.36, 2.36, 2.36, 2.4]}, "spacings_between_them_A": [2.362, 2.381, 2.384, 2.379, 2.36], "their_changes_from_the_crystal's_percent": [-0.8, -0.1, 0.1, -0.2, -0.9], "each_face's_anions_and_any_foreign_ones_inside": {"top": ["4 F on 1 cation at 1.94 Å, -0.74 e", "2 F on 2 cations at 2.00 Å, -0.76 e", "2 O on 2 cations at 1.79 Å, -1.06 e", "4 O on 3 cations at 1.95 Å, -1.18 e", "2 OH3 on 0 cations, +0.82 e"], "bottom": ["4 F on 1 cation at 1.95 Å, -0.74 e", "2 F on 2 cations at 2.00 Å, -0.75 e", "2 O on 2 cations at 1.80 Å, -1.07 e", "4 O on 3 cations at 1.95 Å, -1.18 e", "2 OH3 on 0 cations, +0.83 e"]}, "cell_A": [[7.549, 0.0, 0.0], [0.0, 7.549, 0.0], [0.0, 0.0, 31.4]], "fractional_positions": {"O": "0.4663 0.2504 0.7769; 0.5345 0.7504 0.7769; 0.2483 0.7504 0.6962; 0.7513 0.2504 0.6962; 0.0004 0.4999 0.6782; 0.0004 0.0009 0.6782; 0.5004 0.5010 0.6765; 0.5004 0.9998 0.6765; 0.7511 0.4983 0.6266; 0.7511 0.0024 0.6266; 0.2497 0.5024 0.6266; 0.2497 0.9983 0.6266; 0.9987 0.7503 0.6014; 0.0020 0.2503 0.6013; 0.4989 0.2503 0.6012; 0.5019 0.7503 0.6011; 0.0000 0.5003 0.5511; 0.0000 0.0003 0.5511; 0.5005 0.0003 0.5507; 0.5005 0.5003 0.5507; 0.2501 0.7502 0.5255; 0.2500 0.2503 0.5254; 0.7504 0.2503 0.5253; 0.7503 0.7503 0.5253; 0.0000 0.7498 0.4752; 0.5004 0.2499 0.4751; 0.9999 0.2499 0.4749; 0.5004 0.7499 0.4748; 0.2500 0.9998 0.4498; 0.2500 0.4998 0.4498; 0.7503 0.9998 0.4493; 0.7503 0.4998 0.4493; 0.2447 0.7498 0.3993; 0.2550 0.2498 0.3993; 0.7446 0.2498 0.3991; 0.7553 0.7498 0.3990; 0.5007 0.9932 0.3739; 0.5007 0.5065 0.3739; 0.9991 0.4932 0.3739; 0.9992 0.0065 0.3739; 0.2498 0.5001 0.3242; 0.2500 0.9996 0.3242; 0.7499 0.0001 0.3222; 0.7499 0.4996 0.3222; 0.9980 0.2498 0.3027; 0.5022 0.7498 0.3027; 0.1980 0.2501 0.2231; 0.3023 0.7502 0.2231", "H": "0.3967 0.1413 0.7661; 0.3968 0.3594 0.7661; 0.6041 0.6414 0.7661; 0.6040 0.8595 0.7661; 0.5836 0.2503 0.7639; 0.4171 0.7504 0.7639; 0.3181 0.2506 0.2348; 0.1822 0.7508 0.2348; 0.1341 0.1389 0.2342; 0.3662 0.6389 0.2342; 0.1335 0.3611 0.2342; 0.3668 0.8612 0.2342", "F": "0.7089 0.5035 0.7501; 0.7089 0.9973 0.7501; 0.2921 0.0034 0.7501; 0.2921 0.4974 0.7501; 0.7531 0.7504 0.6952; 0.2489 0.2504 0.6951; 0.5030 0.2499 0.3078; 0.9962 0.7499 0.3078; 0.0474 0.9836 0.2508; 0.4527 0.4835 0.2508; 0.0469 0.5163 0.2508; 0.4533 0.0163 0.2508", "Ti": "0.7509 0.4862 0.6892; 0.7509 0.0147 0.6892; 0.2500 0.5147 0.6892; 0.2500 0.9861 0.6892; 0.5004 0.5004 0.6140; 0.5005 0.0002 0.6140; 0.0004 0.5002 0.6140; 0.0004 0.0004 0.6140; 0.0001 0.7503 0.5382; 0.5000 0.2504 0.5382; 0.0003 0.2503 0.5381; 0.5002 0.7504 0.5381; 0.2499 0.7497 0.4623; 0.2506 0.2497 0.4623; 0.7497 0.2498 0.4622; 0.7505 0.7498 0.4622; 0.2499 0.9998 0.3865; 0.2498 0.4998 0.3865; 0.7499 0.9998 0.3865; 0.7498 0.4998 0.3865; 0.5001 0.5138 0.3113; 0.5002 0.9858 0.3113; 0.9997 0.0139 0.3113; 0.9996 0.4858 0.3113"}}, "notes_on_the_results": {"doubts": ["Some of its molecules are on no cation, and can turn at little cost, so its levels and the vacuum's step are those of just one of many nearly tied arrangements."]}, "run_times": ["a crystal's r²SCAN+rVV10 relaxation in VASP, with steps from PET-MAD, 2 runs (6 atoms): 218 to 370 s each on 8 vCPUs (AMD EPYC, Intel Xeon).", "a search of the faces with the learned potential PET-MAD, 5 runs (18 to 96 atoms): 114 to 1,397 s each on 16 vCPUs (AMD EPYC, Intel Xeon).", "a film's r²SCAN+rVV10 relaxation in VASP, with steps from PET-MAD (18 atoms): 314 s on 8 vCPUs (AMD EPYC).", "a film's r²SCAN+rVV10 relaxation in VASP, with steps from PET-MAD, 10 runs (96 atoms): 1,107 to 2,346 s each on 32 vCPUs (AMD EPYC, Intel Xeon).", "relaxations with the learned potential PET-MAD, 2 runs (96 atoms): 51 to 69 s each on 8 vCPUs (AMD EPYC).", "a film's single points in VASP, in r²SCAN+rVV10, r²SCAN, PBEsol and the LDA, with Bader's charges by critic2 (96 atoms): 2,071 s on 32 vCPUs (Intel Xeon).", "a film's one-shot HSE06 single point in VASP, after one in r²SCAN+rVV10 (96 atoms): 3,052 s on 32 vCPUs (Intel Xeon).", "a crystal's single points in VASP, in r²SCAN+rVV10, r²SCAN, PBEsol and the LDA, with Bader's charges by critic2, 4 runs (6 to 24 atoms): 78 to 479 s each on 8 vCPUs (AMD EPYC).", "a crystal's one-shot HSE06 single point in VASP, after one in r²SCAN+rVV10 (24 atoms): 343 s on 16 vCPUs (AMD EPYC).", "a crystal's one-shot HSE06 single point in VASP, after one in r²SCAN+rVV10, 3 runs (6 atoms): 133 to 351 s each on 8 vCPUs (AMD EPYC).", "a film's single points in VASP, in r²SCAN+rVV10, r²SCAN, PBEsol and the LDA, with Bader's charges by critic2 (18 atoms): 399 s on 8 vCPUs (AMD EPYC).", "a film's one-shot HSE06 single point in VASP, after one in r²SCAN+rVV10 (18 atoms): 326 s on 16 vCPUs (AMD EPYC).", "a film's HSE06 single point in VASP, after one in r²SCAN+rVV10 (18 atoms): 4,119 s on 32 vCPUs (AMD EPYC).", "a crystal's HSE06 single point in VASP, after one in r²SCAN+rVV10 (6 atoms): 1,873 s on 16 vCPUs (AMD EPYC).", "a molecule's r²SCAN+rVV10 relaxation in VASP, and its single points in the other functionals (2 atoms): 496 s on 16 vCPUs (AMD EPYC)."]}